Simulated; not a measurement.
{"formula": "NiSbO2", "space_group": "R-3m", "property": "band gap", "method": {"name": "HSE06, without phonons or spin–orbit coupling", "program": "dft", "known_error": "In our tests HSE06 left no gap in two magnets that are measured to have one of about 1 eV or more."}, "notes": ["The calculation keeps the crystal's symmetry, so it could miss a gap that needs orbitals or charges to order, or atoms to pair.", "The remaining notes are on the crystal's structure and ground state.", "r²SCAN+U can choose the wrong magnetic order, or give one to a crystal that really has none."], "caution": "The crystal's structure or ground state is in some doubt; see the notes after the results.", "values": {"band_gap_eV": 0.0, "sizes_of_the_largest_moments_within_atomic_spheres_μB": {"Ni": 1.69}}, "structure": {"cell": {"a": 3.119, "c": 18.47}, "sites": [["Ni", "3a", 0, 0, 0], ["Sb", "3b", 0, 0, 0.5], ["O", "6c", 0, 0, 0.3894]], "relaxed_in": "r²SCAN+U (U = 2.4 eV on Ni)", "starting_structure": "a calculated one from the Alexandria database"}, "ground_state": {"method": "r²SCAN+U", "program": "dft", "energy_above_hull_meV_per_atom": 285, "band_gap_eV": 0.0, "band_gap_with_spin_orbit_eV": 0.0, "magnetic_order": "antiferromagnetic", "kind_of_order_is_decided_in_this_method": false}, "notes_on_the_results": {"notes": ["The remaining notes are on the crystal's structure and ground state.", "The lowest calculated mixture of competing phases rests on the fitted energy of Ni, with which that metal's compounds are usually off by 0.1 eV for each of its atoms, and seldom by over 0.3. Alloys and other metal-rich compounds of Ni are left out in r²SCAN+U, and one of them might lower the mixture.", "The magnetic order is undecided, since the lowest states are too close to rank with confidence.", "The crystal comes out as a metal with its U, which suits insulators: a U favours moments, and an order of charges or orbitals that would open a gap can be missed."]}, "run_times": {"this_property": ["HSE06 single point with band energies, 2 runs (16 atoms, 90 k-points, bands at 5 k-points, spin-polarised): 2.6 to 3.0 min each on 16 vCPUs (Intel Xeon).", "PBEsol+U single point, 2 runs (16 atoms, 15 k-points, spin-polarised): 4 to 5 s each on 4 vCPUs.", "PBEsol+U search for the lowest filling of the orbitals (16 atoms, 15 k-points, spin-polarised, light settings): 7 s on 4 vCPUs (AMD EPYC).", "Together these used 90 vCPU-minutes."]}}